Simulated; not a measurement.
{"formula": "FrKMnCl4", "space_group": "P2_1/m", "property": "magnetocrystalline anisotropy and orbital moments", "method": {"name": "r²SCAN with spin–orbit coupling, in the projected form, by second variation", "program": "dft", "known_error": "On insulators with first-row d³ or high-spin d⁵ ions in our tests, it missed the measured anisotropy by up to 0.35 meV per magnetic atom. On eight of those in the DFT code, second variation missed by up to 0.13 meV, which was half of that crystal's measured value, and gave the wrong sign for one with a tiny anisotropy. r²SCAN has no unique form for spins that can tilt. On 60 random magnets with small cells, in the DFT code but with older PAW data and coarser k-meshes, the spin–orbit part in its multicollinear form, which we trust less, differed from the projected form's by a median of 21%, and had the other sign for 6. In the projected form, second variation came within 10% of self-consistent runs for 56 of the 58 of those that had both."}, "notes": ["These values belong to the calculated collinear order, which may well not be the real one, and another order would have others.", "In the calculated order, spins are opposed in all of the Mn–Mn pairs at 5.89 Å and in none at 6.43 Å. The real crystal's pattern can be another.", "With so heavy an element, second variation can be a third off a self-consistent result.", "The anisotropy is for 0 K, and includes the dipolar energy. We haven't tested the orbital moments against measurements.", "An element's sites are numbered as they come in the structure.", "The remaining notes are on the crystal's structure and ground state.", "Nearly all the compounds of Fr from which the hull is built are copies of like elements' compounds, so a missing competing phase is likelier than usual.", "In our tests on five chlorides and bromides, the gap in r²SCAN with a U was up to 1.5 eV too narrow.", "r²SCAN+U+rVV10 can choose the wrong magnetic order, or give one to a crystal that really has none."], "caution": "Some of these results are doubtful; see the notes after them.", "values": {"anisotropy_constant_MJ_per_m3": 0.012, "anisotropy_energy_meV_per_magnetic_atom": 0.016, "easy_axis": "[1 0 0.65]", "hard_axis": "[1 0 −0.58]", "direction_is_clear_of_the_known_error": false, "orbital_moments_μB": {"spins along [1 0 0.65]": {"Mn": 0.005}, "spins along b": {"Mn": 0.005}}}, "structure": {"cell": {"a": 6.426, "b": 7.241, "c": 10.213, "beta": 113.92}, "sites": [["Fr", "2e", 0.1586, 0.25, 0.4066], ["K", "2e", 0.3113, 0.25, 0.9732], ["Mn", "2e", 0.6709, 0.25, 0.7897], ["Cl", "2e", 0.8897, 0.25, 0.6555], ["Cl", "2e", 0.8786, 0.25, 0.0406], ["Cl", "4f", 0.5652, 0.489, 0.2561]], "relaxed_in": "r²SCAN+U+rVV10 (U = 1.7 eV on Mn)", "starting_structure": "a guess, made by putting other elements into another crystal's structure, with its cell estimated from like compounds, by learned potentials and a fit to DFT's volumes"}, "ground_state": {"method": "r²SCAN+U+rVV10", "program": "dft", "energy_above_hull_meV_per_atom": 52, "magnetic_order": "antiferromagnetic"}, "notes_on_the_results": {"notes": ["Spin–orbit coupling is added to the collinear state by second variation. In r²SCAN the spin moments within atomic spheres are Mn ±4.22, Cl1 ±0.05, Cl2 ±0.05, Cl3 ±0.05 μB. This calculation leaves out the U, so its moments and gap differ from the ground state's. Without spin–orbit coupling, and on a rough k-mesh, the gap is about 3.9 eV.", "The easiest direction comes out as [1 0 0.65]. Spins along b cost 0.0157 meV per magnetic atom more, and along [1 0 −0.58], the hardest, 0.0470. The barrier between the first two is K = 0.0116 MJ/m³. K is less than semilocal functionals usually miss by in an insulator, so which direction is easier isn't settled.", "In meV per magnetic atom, the energy along b less that along [1 0 0.65] is made of +0.0241 from spin–orbit coupling in second variation and −0.0084 from the dipolar fields between the atoms (without a sample's shape). Half the change in each element's spin–orbit energy is Fr +0.0091, K −0.0001, Mn +0.0099, Cl +0.0045. That splits what two elements cause together equally between them, and would add up to the first part if second order were exact.", "Orbital moments are means over a site's atoms, projected on orthogonalised (Löwdin) atomic orbitals, in second variation, and positive where parallel to the atom's spin.", "The dipolar part is summed over the spin density of the run without spin–orbit coupling. It leaves out each atom's field on itself, taking an atom to be all the points that lie nearest to it. With touching spheres as the atoms, it would be −0.0073 meV per magnetic atom, in place of −0.0084.", "In its projected form, r²SCAN sees the spin density only along the direction that is being tested, so a tilt of the spins away from that direction has no exchange field.", "The finest k-mesh has 192 points, with a smearing of 0.05 eV. The directions are compared by their free energies at that smearing. The PAW data and the cutoff, of 528 eV, are the defaults of the DFT code.", "The remaining notes are on the crystal's structure and ground state.", "The crystal's relaxation moved far from the starting structure."]}, "run_times": {"this_property": ["r²SCAN single point (14 atoms, 24 k-points, spin-polarised): 38 s on 4 vCPUs (Intel Xeon).", "NumPy and SciPy, dipolar sum over the spin density: 24 s on 4 vCPUs (Intel Xeon).", "r²SCAN single point with force-theorem magnetic anisotropy, continued from the converged state, 2 runs (14 atoms, 24 k-points, spin-polarised): 98 s and 4.6 min (192-point k-mesh for the non-self-consistent bands) on 4 vCPUs (Intel Xeon).", "Together these used 29 vCPU-minutes."]}}